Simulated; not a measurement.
{"material": "amorphous SiO₂/largely crystalline HfO₂ with an oxide layer of 50% Ca and 50% Po", "family": "dipole layers between amorphous silica and largely crystalline hafnia", "design": {"dopant": "Ca", "codopant": "Po", "share": 50}, "added_cations_1e14_per_cm2": {"Ca": 3.63, "Po": 3.63}, "method": "Learned potentials made this structure. NEP89 quenched the two films, and PET-MAD relaxed them, and then, with every mass set to 25 u, melted the middle of the stack at 5000 K, held it at 3200 K for 4.5 ps, cooled it to 1400 K in 9 ps and then to 100 K, and relaxed it. r²SCAN at 500 eV (PAW, Γ point, dipole correction) then relaxed it for up to 12 steps, towards 0.12 eV/Å. Atoms tagged 0 stayed where the potentials put them, and those tagged 2 moved as one body. The undoped stacks' and crystalline oxides' values were calculated beforehand in the DFT code, with the same PAW files. A threshold shift is the vacuum step of a blank, which is the same stack with a layer of HfO₂, less this stack's.", "check_against_measurements": "This method missed its check: for six elements, differences between mean shifts were 0.32 V off, where 0.25 was allowed and predicting no change gives 0.44. That supports a large change's direction, and not its size. The other quantities are unchecked. No measured shift was compared for Ca. No measured shift was compared for Po.", "limits": "There is no silicon channel, gate metal or fixed charge, and the layer was put at the interface by hand. The potentials have no explicit long-range electrostatics. PET-MAD's energies favour large dipoles more than r²SCAN's do, so it probably exaggerates differences between layers. The slab's free faces can set its gap. The melt's height is fixed by an assumed volume for each oxide, which the added thickness mostly repeats.", "note": "This is one small glass. Its step scatters from glass to glass by 0.6 to 1.2 V, depending on the layer, so only the mean of many is a prediction. A state's shares are as the DFT code divides it among the atoms, and another division would give other shares.", "zero_of_the_shifts": "The blank only adds HfO₂ to HfO₂, which should shift nothing, yet its vacuum step lies 0.26 ± 0.05 V from that of the stack with no layer, for an unknown cause. So the zero of these shifts is unsure by about that much, and those from the blank were mostly more negative than the measured ones.", "threshold_shift_of_all_cells_V": {"mean": -0.968, "standard_error": 0.074, "cells": 127, "mean_from_the_stack_with_no_layer": -0.707}, "r2SCAN": {"vacuum_step_hafnia_less_silica_eV": -0.776, "slab_gap_eV": 2.564, "highest_filled_state_shares": {"Si": 0.01, "O": 0.89, "Hf": 0.01, "Ca": 0.01, "Po": 0.08}, "lowest_empty_state_shares": {"Si": 0.01, "O": 0.46, "Hf": 0.03, "Ca": 0.0, "Po": 0.5}, "threshold_shift_V": -1.065, "largest_force_left_eV_per_angstrom": 0.118, "dopants": {"Ca": {"effective_coordination_number": 5.05, "oxygen_bond_angstrom": 2.348, "share_of_its_oxygens_on_Si": 0.71, "share_of_its_oxygens_on_Hf": 0.35}, "Po": {"effective_coordination_number": 3.49, "oxygen_bond_angstrom": 2.063, "share_of_its_oxygens_on_Si": 0.29, "share_of_its_oxygens_on_Hf": 0.5}}, "Si_O_Si_bridges": 40, "oxygens_on_one_Si": 16, "O_O_bonds": 0}, "structure_from_the_learned_potentials": {"cell_angstrom": [10.5, 10.5, 29.0], "elements": "Si O O O O Si Si O O O Si O Si O O Si Si O Si Si O O O O O O O Si O O Si O O O O O O O Si O Si Si O O Si O Si O O O O Si O O O O Si O O O Si O O Si O O Si O O Si Si Si O O O O Hf O O Hf Hf O O O O O Hf O O O O O Hf O O O Hf O O O O O O Hf O O Hf Hf Hf O O O O O Hf O O Hf Hf Hf O O Hf O O Hf O O O O Hf Hf O O Hf O Hf O Hf Hf O Hf Hf O Ca Ca Po O O O Po O O O Po O Ca O Ca Po O O O O", "tags": "11111010010010001101010101001101001111001001101010010010000111100101101111211121121112111212112221221111212212122111111222222121212211222212222211111111111111111111", "positions_angstrom": [[0.769, 0.616, 15.002], [4.923, 7.425, 11.818], [2.666, 8.489, 10.769], [6.781, 5.522, 11.816], [8.359, 2.272, 15.56], [1.683, 9.349, 5.849], [9.106, 6.961, 9.537], [3.358, 4.165, 8.445], [4.925, 0.256, 5.607], [8.371, 8.094, 10.344], [9.61, 0.079, 6.034], [5.833, 0.377, 8.074], [4.096, 2.47, 11.269], [0.012, 7.313, 8.726], [5.95, 8.423, 5.278], [5.747, 9.278, 8.344], [8.816, 2.456, 9.889], [2.926, 3.181, 12.178], [7.364, 8.308, 6.122], [6.606, 3.905, 11.694], [2.105, 6.207, 7.693], [1.552, 5.116, 10.07], [8.967, 1.576, 5.856], [10.385, 10.167, 16.022], [4.511, 8.769, 7.398], [5.24, 8.864, 9.84], [7.072, 8.589, 7.705], [4.584, 9.181, 5.804], [9.335, 1.228, 10.889], [4.888, 1.345, 12.13], [1.116, 0.447, 8.154], [5.153, 3.687, 11.03], [8.209, 4.13, 6.546], [3.106, 8.949, 5.126], [7.068, 7.683, 13.273], [0.271, 9.582, 11.762], [7.674, 3.238, 10.701], [6.794, 3.34, 13.203], [8.014, 2.541, 6.778], [8.266, 6.064, 8.446], [6.008, 6.608, 12.757], [0.682, 6.831, 7.321], [0.907, 7.991, 6.243], [8.381, 10.071, 12.778], [5.216, 0.653, 16.568], [1.533, 2.036, 8.139], [9.705, 0.289, 12.215], [8.243, 2.182, 8.35], [0.489, 4.185, 12.243], [2.145, 10.183, 7.161], [6.48, 2.259, 6.37], [1.761, 9.843, 11.052], [10.131, 0.107, 7.591], [10.202, 5.732, 6.665], [4.858, 9.402, 13.741], [7.892, 6.78, 5.952], [8.597, 5.654, 6.896], [3.987, 2.076, 7.179], [8.492, 9.428, 5.714], [9.647, 5.931, 10.765], [2.03, 4.384, 12.848], [3.837, 6.469, 9.603], [10.07, 3.48, 9.79], [5.31, 1.259, 6.811], [0.48, 10.253, 5.155], [3.551, 1.984, 9.82], [3.064, 2.584, 8.378], [1.318, 10.413, 9.628], [4.902, 1.468, 15.149], [2.675, 5.5, 9.012], [4.1, 7.779, 10.48], [0.157, 4.662, 10.719], [0.017, 2.649, 19.701], [3.774, 2.634, 19.892], [1.901, 9.32, 22.06], [2.58, 0.296, 11.989], [3.798, 0.442, 13.666], [2.141, 5.39, 18.013], [8.9, 9.32, 22.058], [3.321, 9.482, 18.557], [1.983, 6.586, 19.589], [3.652, 8.994, 23.873], [3.789, 7.771, 19.539], [8.548, 5.465, 18.114], [4.026, 10.019, 16.7], [1.897, 1.347, 21.858], [1.505, 3.851, 16.309], [0.146, 5.9, 20.172], [3.669, 5.363, 20.156], [5.4, 4.068, 22.059], [7.173, 2.62, 19.615], [8.901, 4.072, 22.062], [5.585, 6.718, 19.616], [1.473, 8.298, 18.606], [3.65, 1.301, 23.813], [0.149, 6.553, 23.823], [3.652, 10.433, 22.342], [2.083, 10.312, 14.557], [7.151, 6.552, 23.818], [1.902, 4.072, 22.057], [5.196, 5.995, 14.033], [7.23, 0.173, 20.253], [3.426, 0.182, 20.206], [5.404, 1.33, 19.751], [0.153, 3.742, 23.872], [6.055, 7.69, 17.838], [5.4, 7.848, 23.449], [0.15, 10.435, 22.343], [7.193, 9.292, 18.54], [7.149, 3.742, 23.874], [8.764, 0.334, 18.15], [0.15, 8.996, 23.872], [8.898, 1.348, 21.862], [0.068, 0.074, 20.129], [3.684, 4.095, 18.495], [0.232, 7.214, 14.0], [6.819, 4.548, 15.637], [8.952, 1.483, 19.818], [8.784, 6.635, 19.738], [8.9, 7.848, 23.449], [8.902, 6.599, 21.864], [3.652, 6.552, 23.821], [5.4, 2.596, 23.448], [5.398, 1.347, 21.862], [0.15, 1.302, 23.815], [1.803, 1.69, 19.664], [7.149, 8.993, 23.873], [1.767, 0.311, 18.18], [5.398, 6.595, 21.865], [10.122, 4.427, 16.033], [8.9, 2.597, 23.448], [1.9, 7.849, 23.452], [9.13, 8.249, 18.472], [7.172, 5.443, 20.286], [0.151, 5.187, 22.349], [5.401, 9.318, 22.056], [3.651, 5.186, 22.347], [7.151, 1.301, 23.819], [0.026, 9.721, 18.105], [7.151, 5.184, 22.347], [1.899, 6.599, 21.868], [1.901, 2.597, 23.444], [7.152, 10.435, 22.345], [3.65, 3.743, 23.872], [9.189, 7.722, 12.463], [6.355, 9.515, 11.984], [7.304, 3.934, 17.895], [1.1, 2.029, 15.658], [2.541, 5.884, 12.553], [2.134, 4.177, 14.425], [2.151, 7.632, 13.779], [6.577, 10.211, 16.486], [2.11, 2.879, 18.01], [5.306, 1.858, 17.699], [4.984, 3.969, 14.71], [3.835, 4.123, 16.398], [5.131, 8.041, 15.676], [5.326, 10.034, 18.872], [8.298, 0.158, 15.12], [8.687, 3.944, 14.637], [7.141, 7.964, 20.1], [5.584, 4.95, 18.332], [2.989, 7.254, 15.508], [10.334, 0.95, 13.604]]}, "structure_after_r2SCAN": {"cell_angstrom": [10.5, 10.5, 29.0], "elements": "Si O O O O Si Si O O O Si O Si O O Si Si O Si Si O O O O O O O Si O O Si O O O O O O O Si O Si Si O O Si O Si O O O O Si O O O O Si O O O Si O O Si O O Si O O Si Si Si O O O O Hf O O Hf Hf O O O O O Hf O O O O O Hf O O O Hf O O O O O O Hf O O Hf Hf Hf O O O O O Hf O O Hf Hf Hf O O Hf O O Hf O O O O Hf Hf O O Hf O Hf O Hf Hf O Hf Hf O Ca Ca Po O O O Po O O O Po O Ca O Ca Po O O O O", "tags": "11111010010010001101010101001101001111001001101010010010000111100101101111211121121112111212112221221111212212122111111222222121212211222212222211111111111111111111", "positions_angstrom": [[0.64, 0.635, 14.893], [4.903, 7.411, 11.809], [2.668, 8.5, 10.787], [6.769, 5.52, 11.849], [8.304, 2.211, 15.421], [1.683, 9.349, 5.849], [9.106, 6.957, 9.529], [3.358, 4.165, 8.445], [4.925, 0.256, 5.607], [8.358, 8.082, 10.331], [9.61, 0.079, 6.034], [5.833, 0.377, 8.074], [4.103, 2.432, 11.259], [0.012, 7.313, 8.726], [5.95, 8.423, 5.278], [5.747, 9.278, 8.344], [8.803, 2.46, 9.873], [2.964, 3.128, 12.232], [7.364, 8.308, 6.122], [6.593, 3.9, 11.693], [2.105, 6.207, 7.693], [1.543, 5.116, 10.054], [8.967, 1.576, 5.856], [10.239, 10.169, 15.879], [4.511, 8.769, 7.398], [5.221, 8.867, 9.836], [7.072, 8.589, 7.705], [4.584, 9.181, 5.804], [9.292, 1.196, 10.824], [4.872, 1.266, 12.081], [1.116, 0.447, 8.154], [5.149, 3.656, 11.015], [8.209, 4.13, 6.546], [3.106, 8.949, 5.126], [6.994, 7.702, 13.309], [0.229, 9.544, 11.733], [7.69, 3.263, 10.709], [6.724, 3.309, 13.188], [8.014, 2.541, 6.778], [8.266, 6.064, 8.446], [5.967, 6.604, 12.775], [0.682, 6.831, 7.321], [0.907, 7.991, 6.243], [8.322, 10.034, 12.703], [5.061, 0.689, 16.478], [1.533, 2.036, 8.139], [9.644, 0.257, 12.142], [8.243, 2.182, 8.35], [0.49, 4.132, 12.185], [2.145, 10.183, 7.161], [6.48, 2.259, 6.37], [1.718, 9.83, 11.035], [10.131, 0.107, 7.591], [10.202, 5.732, 6.665], [4.698, 9.388, 13.682], [7.892, 6.78, 5.952], [8.597, 5.654, 6.896], [3.987, 2.076, 7.179], [8.492, 9.428, 5.714], [9.64, 5.917, 10.751], [2.008, 4.349, 12.807], [3.832, 6.474, 9.596], [10.063, 3.47, 9.754], [5.31, 1.259, 6.811], [0.48, 10.253, 5.155], [3.537, 1.972, 9.814], [3.064, 2.584, 8.378], [1.291, 10.38, 9.609], [4.785, 1.525, 15.051], [2.675, 5.5, 9.012], [4.09, 7.779, 10.474], [0.146, 4.648, 10.685], [-0.207, 2.659, 19.574], [3.592, 2.656, 19.789], [1.694, 9.312, 21.911], [2.5, 0.346, 11.936], [3.673, 0.447, 13.624], [1.958, 5.416, 17.871], [8.692, 9.312, 21.909], [3.122, 9.524, 18.404], [1.778, 6.617, 19.44], [3.444, 8.986, 23.724], [3.567, 7.827, 19.429], [8.359, 5.776, 17.869], [3.852, 10.075, 16.548], [1.689, 1.339, 21.709], [1.323, 3.874, 16.238], [-0.047, 5.93, 20.011], [3.444, 5.401, 20.033], [5.193, 4.06, 21.909], [6.953, 2.602, 19.599], [8.694, 4.064, 21.913], [5.317, 6.798, 19.477], [1.284, 8.322, 18.432], [3.442, 1.293, 23.664], [-0.058, 6.545, 23.674], [3.444, 10.425, 22.193], [1.951, 10.312, 14.469], [6.943, 6.544, 23.669], [1.694, 4.064, 21.908], [5.154, 5.972, 14.032], [7.055, 0.132, 20.103], [3.205, 0.189, 20.058], [5.221, 1.366, 19.625], [-0.054, 3.734, 23.723], [5.813, 7.752, 17.716], [5.193, 7.839, 23.299], [-0.058, 10.427, 22.194], [7.0, 9.33, 18.419], [6.942, 3.734, 23.725], [8.574, 0.374, 17.981], [-0.058, 8.987, 23.722], [8.691, 1.34, 21.713], [-0.12, 0.086, 19.975], [3.482, 4.112, 18.405], [0.174, 7.062, 13.908], [6.662, 4.402, 15.724], [8.727, 1.492, 19.674], [8.644, 6.748, 19.581], [8.692, 7.84, 23.3], [8.694, 6.591, 21.715], [3.444, 6.544, 23.671], [5.192, 2.588, 23.299], [5.19, 1.339, 21.713], [-0.058, 1.294, 23.666], [1.591, 1.703, 19.554], [6.941, 8.985, 23.724], [1.587, 0.355, 18.029], [5.191, 6.587, 21.716], [9.94, 4.427, 16.025], [8.693, 2.588, 23.299], [1.692, 7.841, 23.303], [8.942, 8.354, 18.385], [7.04, 5.355, 20.011], [-0.057, 5.179, 22.2], [5.194, 9.31, 21.907], [3.444, 5.177, 22.198], [6.944, 1.292, 23.67], [-0.145, 9.771, 17.967], [6.944, 5.176, 22.198], [1.692, 6.591, 21.718], [1.693, 2.588, 23.295], [6.944, 10.426, 22.196], [3.443, 3.734, 23.723], [9.098, 7.69, 12.449], [6.254, 9.55, 11.986], [7.138, 4.21, 18.098], [0.962, 2.046, 15.55], [2.555, 5.837, 12.492], [2.031, 4.202, 14.386], [2.061, 7.544, 13.704], [6.405, 10.232, 16.379], [1.906, 2.91, 17.929], [5.128, 1.895, 17.592], [4.875, 3.937, 14.714], [3.709, 4.1, 16.337], [4.991, 8.032, 15.59], [5.126, 10.077, 18.74], [8.155, 0.114, 15.043], [8.502, 3.948, 14.67], [6.925, 7.941, 19.965], [5.314, 5.095, 18.201], [2.869, 7.188, 15.435], [10.247, 0.975, 13.491]]}, "run_times": ["melt and quench of 2 cells with the learned potential PET-MAD, 64 runs (164 atoms): 1,978 to 8,835 s each on 4 vCPUs (AMD EPYC, Intel Xeon).", "r²SCAN relaxation, 127 runs (164 atoms): 495 to 2,556 s each on 16 vCPUs (AMD EPYC, Intel Xeon).", "HSE06 single point, 4 runs (164 atoms): 1,406 to 2,789 s each on 16 vCPUs (Intel Xeon)."]}